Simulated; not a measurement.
{"formula": "VMn5Co6", "space_group": "Cmmm", "property": "magnetocrystalline anisotropy and orbital moments", "method": {"name": "r²SCAN with spin–orbit coupling, in the projected form, by second variation, summed by tetrahedra, without the spins' canting", "program": "dft", "known_error": "On 20 ferromagnetic metals in our tests, given their measured structures and orders, it had the measured easy direction for 16 and the anisotropy constant within a factor of two for 10, but another order can reverse its sign. r²SCAN has no unique form for spins that can tilt. On 60 random magnets with small cells, in the DFT code but with smearing, older PAW data and coarser k-meshes, the spin–orbit part in its multicollinear form, which we trust less, differed from the projected form's by a median of 21%, and had the other sign for 6."}, "notes": ["These values belong to the calculated collinear order, which may well not be the real one, and another order would have others.", "In the calculated order, spins are opposed in all of the Co2–V pairs at 2.45 Å and in all of the Co1–V pairs at 2.46 Å. An element's sites are numbered as they come in the structure. The real crystal's pattern can be another.", "The anisotropy field is 2K/M, the magnetic hardness is √(K/μ₀M²), and the bound on the energy product is for a coercivity as large as that field.", "The anisotropy is for 0 K, and includes the dipolar energy. We haven't tested the orbital moments against measurements.", "The remaining notes are on the crystal's structure and ground state.", "r²SCAN puts the magnetic metals Cr, Fe and Co too low in energy beside many of their compounds, so one that has been made can seem unstable, most of all where that element is among its competing phases.", "r²SCAN can give a metal moments that are too large, or that the real one lacks, and can choose the wrong order.", "r²SCAN's large moments on Mn made several metals' volumes over 5% too large in our tests."], "structure": {"cell": {"a": 4.044, "b": 12.136, "c": 5.727}, "sites": [["V", "2a", 0, 0, 0], ["Mn", "2d", 0, 0, 0.5], ["Mn", "4i", 0, 0.3313, 0], ["Mn", "4j", 0, 0.3333, 0.5], ["Co", "4l", 0, 0.5, 0.2437], ["Co", "8n", 0, 0.1646, 0.2464]], "relaxed_in": "r²SCAN", "starting_structure": "a calculated one from the Alexandria database"}, "values": {"anisotropy_constant_MJ_per_m3": 0.052, "anisotropy_energy_meV_per_magnetic_atom": 0.0038, "easy_axis": "b", "hard_axis": "a", "direction_is_clear_of_the_k_point_error": true, "anisotropy_field_T": 0.071, "magnetic_hardness_parameter": 0.14, "bound_on_the_energy_product_kJ_per_m3": 100, "spin_magnetisation_T": 1.84, "orbital_moments_μB": {"spins along b": {"V": -0.017, "Mn1": 0.014, "Mn2": 0.014, "Mn3": 0.013, "Co1": 0.046, "Co2": 0.037}, "spins along c": {"V": -0.016, "Mn1": 0.012, "Mn2": 0.014, "Mn3": 0.012, "Co1": 0.043, "Co2": 0.038}}}, "ground_state": {"method": "r²SCAN", "program": "dft", "energy_above_hull_meV_per_atom": 3, "magnetic_order": "ferrimagnetic"}, "notes_on_the_results": {"notes": ["Spin–orbit coupling is added to the collinear state by second variation. In r²SCAN the spin moments within atomic spheres are V −1.07, Mn1 3.23, Mn2 3.08, Mn3 3.27, Co1 1.47, Co2 1.37 μB. The magnetic atoms are taken to be those of V, Mn1, Mn2, Mn3, Co1 and Co2.", "The easiest direction is b. Spins along c cost 0.0038 meV per magnetic atom more, and along a, the hardest, 0.0061. The barrier between the first two is K = 0.052 MJ/m³, to within about 0.008 from the k-points and how they are summed.", "In meV per magnetic atom, the energy along c less that along b is made of +0.0039 from spin–orbit coupling in second variation with smearing, −0.0008 from removing the smearing and +0.0007 from the dipolar fields between the atoms (without a sample's shape). Half the change in each element's spin–orbit energy is V +0.0008, Mn −0.0033, Co +0.0062. That splits what two elements cause together equally between them, and would add up to the first part if second order were exact.", "Orbital moments are means over a site's atoms, projected on orthogonalised (Löwdin) atomic orbitals, in second variation, and positive where parallel to the atom's spin.", "The dipolar part is summed over the spin density of the run without spin–orbit coupling. It leaves out each atom's field on itself, taking an atom to be all the points that lie nearest to it.", "In its projected form, r²SCAN sees the spin density only along the direction that is being tested, so a tilt of the spins away from that direction has no exchange field. Symmetry lets the spins cant when they lie along some of these directions. The projected form leaves out the energy of that canting, which can exceed the whole anisotropy, and reverse its sign.", "The finest k-mesh has 2,592 points. The directions' energies are summed on it by tetrahedra, which have no smearing but converge more slowly with the k-mesh. The density, the spin and orbital moments and the elements' shares have a Gaussian smearing of 0.1 eV. The PAW data and the cutoff, of 561 eV, are the defaults of the DFT code."]}, "run_times": {"this_property": ["r²SCAN single point (12 atoms, 324 k-points, spin-polarised): 35 s on 8 vCPUs (Intel Xeon).", "NumPy and SciPy, dipolar sum over the spin density: 7 s on 8 vCPUs (Intel Xeon).", "r²SCAN single point with force-theorem magnetic anisotropy, continued from the converged state (12 atoms, 324 k-points, 2,592-point k-mesh for the non-self-consistent bands, spin-polarised): 8.3 min on 8 vCPUs (Intel Xeon).", "Together these used 72 vCPU-minutes."]}}